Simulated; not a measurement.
{"formula": "MgCo4(P2O7)4", "space_group": "P1", "property": "refractive index and optical absorption", "method": {"name": "r²SCAN+U by independent particles, moved to HSE06's gap, without excitons, local fields, phonons or spin–orbit coupling", "program": "dft", "known_error": "We have no test on magnets, and in our tests on 54 other crystals with direct gaps over 1.2 eV, it missed the refractive index measured below the gap by 3% on average."}, "notes": ["HSE06 can hold up moments and open a false gap in a compound that is really a metal, as many with one d electron or a mixed valence are.", "The onsets share the error of HSE06's gap. In our tests on 44 magnetic insulators of 3d metals, HSE06 missed the measured gap, mostly an edge of absorption, by 0.7 eV on average, and was usually too wide.", "Coordinates of k are in the reciprocal axes of the conventional cell.", "The remaining notes are on the crystal's structure and ground state.", "In our tests on oxides, the gap in r²SCAN with a U missed measured ones by 0.5 eV on average, and was about as often too wide as too narrow.", "r²SCAN+U can choose the wrong magnetic order, or give one to a crystal that really has none."], "caution": "Some of these results are doubtful; see the notes after them.", "structure": {"cell": {"a": 6.928, "b": 8.085, "c": 9.393, "alpha": 90.77, "beta": 108.44, "gamma": 89.66}, "sites": [["Mg", "1a", 0.0034, -0.0018, 0.0037], ["Co", "1a", 0.1933, 0.1665, 0.4154], ["Co", "1a", 0.2214, 0.2364, 0.9035], ["Co", "1a", 0.6151, 0.665, 0.9284], ["Co", "1a", 0.6454, 0.7156, 0.4332], ["P", "1a", 0.3738, 0.8511, 0.6379], ["P", "1a", 0.4005, 0.5119, 0.138], ["P", "1a", 0.444, 0.0151, 0.2206], ["P", "1a", 0.4528, 0.3552, 0.7027], ["P", "1a", 0.84, 0.9046, 0.2172], ["P", "1a", 0.8496, 0.478, 0.7217], ["P", "1a", 0.9807, 0.9798, 0.6329], ["P", "1a", 0.9959, 0.3942, 0.1263], ["O", "1a", 0.014, 0.2514, 0.0214], ["O", "1a", 0.0111, 0.112, 0.5281], ["O", "1a", 0.0253, 0.0474, 0.7952], ["O", "1a", 0.0173, 0.3369, 0.2819], ["O", "1a", 0.0377, 0.0003, 0.2491], ["O", "1a", 0.0563, 0.3964, 0.769], ["O", "1a", 0.1473, 0.8357, 0.6425], ["O", "1a", 0.1637, 0.5291, 0.1267], ["O", "1a", 0.3047, 0.016, 0.0576], ["O", "1a", 0.3258, 0.349, 0.5397], ["O", "1a", 0.3937, 0.157, 0.3117], ["O", "1a", 0.388, 0.0135, 0.56], ["O", "1a", 0.4131, 0.3453, 0.0614], ["O", "1a", 0.4093, 0.2102, 0.7913], ["O", "1a", 0.4099, 0.7183, 0.5324], ["O", "1a", 0.436, 0.5223, 0.7724], ["O", "1a", 0.4382, 0.6536, 0.0423], ["O", "1a", 0.4442, 0.8482, 0.2921], ["O", "1a", 0.5155, 0.8484, 0.7965], ["O", "1a", 0.5296, 0.521, 0.2982], ["O", "1a", 0.6708, 0.0424, 0.2166], ["O", "1a", 0.6899, 0.3345, 0.7142], ["O", "1a", 0.7773, 0.8963, 0.5811], ["O", "1a", 0.7933, 0.4827, 0.0624], ["O", "1a", 0.8026, 0.5569, 0.5698], ["O", "1a", 0.8028, 0.8477, 0.0527], ["O", "1a", 0.8322, 0.6109, 0.8367], ["O", "1a", 0.8347, 0.7678, 0.3215]], "relaxed_in": "r²SCAN+U (U = 2.3 eV on Co)", "starting_structure": "a calculated one from the Materials Project"}, "values": {"refractive_index_at_long_wavelengths": 2.3, "electronic_permittivity": 5.28, "refractive_index_at_589_nm": 1.76, "refractive_index_at_589_nm_by_polarisation": {"at 51° from c": 1.44, "at 40° from b": 1.83, "at 15° from a": 2.02}, "birefringence_at_long_wavelengths": 0.755, "birefringence_at_589_nm": 0.578, "abbe_number": null, "onset_of_direct_absorption_at_1_per_μm_eV": 0.97, "onset_above_band_gap_eV": 0.02, "onset_of_direct_absorption_at_10_per_μm_eV": 1.03, "direct_absorption_at_589_nm_per_μm": 6.3, "efficiency_of_an_ideal_solar_cell_0.5_μm_thick_by_direct_absorption_percent": 30.2}, "ground_state": {"method": "r²SCAN+U", "program": "dft", "energy_above_hull_meV_per_atom": 113, "magnetic_order": "ferrimagnetic", "kind_of_order_is_decided_in_this_method": false}, "notes_on_the_results": {"notes": ["Every transition is moved up by 0.72 eV, which makes the least direct gap 0.97 eV, as in HSE06. That is also its band gap, to within 0.02 eV.", "The transition across r²SCAN+U's least direct gap, at the zone-boundary point k = (0.5, 0.5, −0.5), is weak: its Kane energy 2|p|²/m is 0.03 eV, as a mean over polarisations. No transition at that point up to 3.0 eV higher has a mean Kane energy of 1 eV. But absorption is strong just above that gap, so the transition across the least direct gap doesn't describe the edge.", "The polarisations' onsets lie close together: their spread, from where one reaches 1 per μm to where all do, is 0.05 eV.", "Up to 8 eV, the mean ε₂, smoothed by 0.1 eV, has peaks of 5.9 at 1.3 eV, 2.5 at 2.9 eV and 0.51 at 7.8 eV.", "Light of 589 nm lies above the direct gap, so the index there is the real part of a complex one, which we haven't tested and which can change fast with the wavelength. The mean index rises by 0.1687 from 656 to 486 nm, for an Abbe number of 4.6, which doesn't count, since the crystal absorbs at or near those wavelengths.", "Sunlight (AM1.5G) offers 50.5 mA/cm² above the band gap of 0.96 eV, of which a film 500 nm thick on a mirror, with no reflection at its front, absorbs 49.0. With only the radiative loss of a perfect absorber with that gap, a film's efficiency would be 30.2%. That is as uncertain as the absorption near the edge.", "The shift exceeds the gap that it corrects, so the strength of the absorption near the edge is uncertain. Where that absorption is strong, the index is uncertain too, even at long wavelengths. In a magnet one shift for all transitions is crude, and those within an ion's own shell, which colour many such crystals, are missing."]}, "run_times": {"this_property": ["HSE06 single point with band energies, 3 runs (41 atoms, 18 k-points, spin-polarised): from 4.8 min to 6.9 min (both of those: bands at 6 k-points) on 16 vCPUs (Intel Xeon), summing to 18 min.", "PBEsol+U single point, 2 runs (41 atoms, 8 k-points, spin-polarised): 45 to 91 s each on 4 vCPUs (Intel Xeon).", "PBEsol+U search for the lowest filling of the orbitals (41 atoms, 8 k-points, spin-polarised, light settings): 7.0 min on 4 vCPUs (Intel Xeon).", "r²SCAN+U single point with independent-particle optics (41 atoms, 90 k-points, 45-point k-mesh for the optics, 275 bands, k·p interpolation between the k-points, spin-polarised): 4.0 min on 16 vCPUs (AMD EPYC).", "r²SCAN+U single point with independent-particle optics (41 atoms, 90 k-points, 1 k-point for the optics, 67 empty bands, spin-polarised): 9.7 min on 16 vCPUs (Intel Xeon).", "Together these used 9.0 vCPU-hours."]}}